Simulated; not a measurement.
{"formula": "V", "space_group": "Im-3m", "property": "relaxed structure and ground state", "method": {"name": "revPBE+D3", "program": "dft", "in_general": "The crystal is relaxed with density functional theory in a plane-wave PAW code, using revPBE+D3, with spin. That is revPBE, a GGA functional, with the D3(BJ) correction for dispersion forces. DFT starts from a learned potential's guess (PET-MAD or PET-OMat) where that lies near the starting structure, and from the starting structure too where the guess goes far. A few collinear magnetic orders are tried wherever a moment survives, and the relaxation keeps the starting symmetry unless such an order lowers it. All this is at 0 K, for perfectly ordered crystals, without zero-point energy, spin–orbit coupling or a Hubbard U."}, "structure": {"cell": {"a": 2.926}, "sites": [["V", "2a", 0, 0, 0]], "relaxed_in": "revPBE+D3", "starting_structure": "a measured one from the Crystallography Open Database", "before_relaxation": {"space_group": "Im-3m", "cell": {"a": 3.026}, "sites": [["V", "2a", 0, 0, 0]]}}, "values": {"volume_Å3_per_atom": 12.53, "density_g_per_cm3": 6.75, "formation_energy_eV_per_atom": 0.0, "band_gap_eV": 0.0, "magnetic_order": "none"}, "measured": ["Measured at 300 K: a = 3.026 Å (Evans et al., Inorganic Chemistry, 2009; COD 4302557). The relaxed volume is 9.6% smaller."], "notes_on_the_results": {"notes": ["Relaxed V: space group Im-3m, 1 atom in the primitive cell, 12.53 Å³ per atom, 6.75 g/cm³", "Neighbours: V has 14 V (8 at 2.53 and 6 at 2.93 Å).", "Formation energy: 0.000 eV per atom, from bcc V (space group Im-3m).", "Magnetism: no moments. No lower state came from starting with parallel or opposed spins. The first, coarse run had moments, which died in the relaxation.", "Band gap (revPBE+D3): none, so it is a metal. The density of states at the Fermi level, averaged over about 0.1 eV, is 1.66 per eV per atom."]}, "run_times": {"this_calculation": ["revPBE+D3 single point, 6 runs: from 1 s (1 atom, 9×9×9 k-mesh, spin-polarised) to 3 s (2 atoms, 2,000 k-points, spin-polarised, light settings) on 4 vCPUs (AMD EPYC), summing to 8 s.", "revPBE+D3 relaxation, 3 runs (1 atom): from 3 s (26×26×26 k-mesh, 4 steps) to 8 s (19×19×19 k-mesh, spin-polarised, 6 steps) on 4 vCPUs (AMD EPYC), summing to 17 s.", "revPBE+D3 single point with band energies (1 atom, 15×15×15 k-mesh, bands at 514 k-points): 1 s on 4 vCPUs (AMD EPYC).", "s-dftd3, D3 dispersion energies at several volumes (1 atom): 1 s on 4 vCPUs (AMD EPYC).", "Together these used 1.8 vCPU-minutes."]}}